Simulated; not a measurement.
{"formula": "GdScS3", "space_group": "Pnma", "property": "the gap in a hybrid made for molecules, with unscreened exchange at long range", "method": {"name": "a long-range corrected hybrid, starting from the crystal as relaxed in r²SCAN", "program": "dft", "settings": {"hybrid": "CAM-B3LYP"}, "run_in": "CAM-B3LYP", "as_run": ["The DFT code calculated the crystal as relaxed in r²SCAN, with no atom moved and in its magnetic order, in CAM-B3LYP, which has 19% exact exchange at short range and 65% at long range, with parameters fitted to molecules."], "in_general": "CAM-B3LYP (Yanai et al., 2004) and LC-ωPBE (Vydrov and Scuseria, 2006) lack a crystal's screening. Spin–orbit coupling and zero-point motion are left out. Allowing for those, in our tests CAM-B3LYP's gaps were 1 to 3 eV too wide in semiconductors and main-group oxides, and LC-ωPBE's 4 to 5, reaching 5 and 7 with partly filled d shells. CAM-B3LYP was within about 1 eV in alkali halides and alkaline-earth fluorides. The DFT code gives the levels and the moments. Our own scripts find the band edges, taking levels between the k-mesh's points from a like hybrid of shorter range."}, "notes": ["The DFT code calculated the crystal as relaxed in r²SCAN, with no atom moved and in its magnetic order, in CAM-B3LYP, which has 19% exact exchange at short range and 65% at long range, with parameters fitted to molecules."], "structure": {"cell": {"a": 7.055, "b": 9.525, "c": 6.418}, "sites": [["Gd", "4c", 0.0993, 0.25, 0.4611], ["Sc", "4a", 0, 0, 0], ["S", "4c", 0.4549, 0.25, 0.6396], ["S", "8d", 0.1855, 0.5681, 0.6769]], "relaxed_in": "r²SCAN", "starting_structure": "a measured one from the Crystallography Open Database"}, "values": {"band_gap_by_CAM-B3LYP_in_eV": 5.57}, "notes_on_the_results": {"notes": ["Band gap (CAM-B3LYP): 5.57 eV, indirect, from Γ to the zone-boundary point k = (0.5, 0, 0.5). The least direct gap is 5.68 eV, at Γ. r²SCAN's own gap is 2.09 eV, and direct. Here k is in the reciprocal axes of the conventional cell.", "Moments in CAM-B3LYP: Gd 6.98 (6.97 before) μB, with a net moment of 0.00 μB per formula unit."]}, "run_times": {"this_calculation": ["CAM-B3LYP single point (20 atoms, 24 k-points, spin-polarised): 16 min on 16 vCPUs (Intel Xeon).", "The DFT code, double-range-separated hybrid single point with band energies (20 atoms, 24 k-points, bands at 5 k-points, spin-polarised): 5.7 min on 16 vCPUs (AMD EPYC).", "Together these used 5.7 vCPU-hours."]}}